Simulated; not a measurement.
{"material": "amorphous Sn₅₄Zn₄₆ oxide", "family": "amorphous oxide semiconductors", "design": {"base": "Sn", "second": "Zn", "second_percent": 46, "third": null, "third_percent": 0, "fourth": null, "fourth_percent": 0}, "nominal_atomic_percent": {"O": 60.63, "Sn": 21.26, "Zn": 18.11}, "method": "The learned potential PET-MAD-S 1.6 cooled 6 melts of about 99 atoms (starting temperature 3200 to 3700 K) at 71 to 230 K/ps, with its pressure corrected to DFT's, to 45% of their starting temperature, and then to 300 K in a few ps. r²SCAN+rVV10 then relaxed each glass's atoms and volume at 0 K. Springs kept the hot anions from pairing. So fast a quench leaves more disorder than a real glass has, and the composition may really crystallise or unmix. VASP then calculated the cells in r²SCAN+rVV10 at one k-point, without spin. A cell counts as relaxed if no force is over 0.15 eV/Å. A learned potential proposes how the ions follow a strain or a field, and directions in which it slides are pinned. That can leave one cell's modulus a fifth too high. The moduli are Voigt's averages, an upper bound. Neighbours are counted within 1.32 times the cation's usual distance to its three nearest anions, and their means are over the cations. The mean bond length averages each kind of bond's median. The formation energy is from the elements' crystals and molecules, whose runs had their own cutoff and k-meshes, with no correction. The electrons' responses are plain r²SCAN's. ε∞ is from our DFT code, by perturbation theory on a 3×3×3 mesh, with the cells as VASP had relaxed them. The ions' part of κ is VASP's, with Born charges from a finite field at one k-point. The spectrum is VASP's, of independent electrons on a 3×3×3 mesh, with the empty bands raised by HSE06's shift. Tauc's line is fitted where α is 30,000 to 200,000 per cm, and no gap is given where it ends well below the cells' lowest transitions. The index is at 633 nm, from our DFT code's ε∞, with that spectrum's dispersion.", "check_against_measurements": {"summary": "Against measurements on dense films and bulk glasses of oxides and oxynitrides, this method's mean error, and its root-mean-square error in a change, were: density 1% low and 5% (45 cases); Young's modulus 18% low and 21% (29 cases); index 1% high and 3% (34 cases); dielectric constant κ 3% low and 37% (76 cases); Tauc gap 13% low and 23% (31 cases, and 1 with no value). Over amorphous materials of all sorts, they were 1% high and 2% for 50 bond lengths, and 1% high and 13% for 53 coordination numbers. No formation energy or thermal conductivity was compared. Those cases had ε∞ from VASP's finite field at one k-point, so the index and κ with our DFT code's ε∞ haven't been compared with measurements.", "properties": {"density": {"bar": "met", "least_change_taken_as_resolved": "12%"}, "Young's modulus": {"bar": "missed, with an error in a change of 21% (23% among films), against a bar of 11% and 64% for predicting no change", "least_change_taken_as_resolved": "26%"}, "refractive index": {"bar": "missed, with an error in a change of 4.1% among films, against a bar of 3.5% and 19% for predicting no change", "least_change_taken_as_resolved": "7%"}, "dielectric constant κ": {"bar": "missed, with an error in a change of 37% (45% among films), against a bar of 15% and 90% for predicting no change", "least_change_taken_as_resolved": "57%"}, "mean bond length": {"bar": "missed, with an error in a change of 2.7% among films, against a bar of 2% and 22% for predicting no change", "least_change_taken_as_resolved": "4%"}, "mean coordination number": {"bar": "missed, with an error in a change of 13% (15% among films), against a bar of 10% and 69% for predicting no change", "least_change_taken_as_resolved": "17%"}}}, "density_g_per_cm3": {"mean": 6.278, "standard_error": 0.062, "cells": 6}, "youngs_modulus_gpa": {"mean": 113.636, "standard_error": 3.057, "cells": 6}, "refractive_index": {"mean": 2.137, "standard_error": 0.014, "cells": 4}, "static_dielectric_constant": {"mean": 15.096, "standard_error": 0.494, "cells": 4}, "mean_coordination": {"mean": 5.256, "standard_error": 0.042, "cells": 6}, "mean_bond_length_angstrom": {"mean": 2.04, "standard_error": 0.004, "cells": 6}, "formation_energy_ev_per_atom": {"mean": -1.683, "standard_error": 0.004, "cells": 6}, "reuss_lower_bound_on_youngs_modulus_gpa": 106.056, "neighbours": {"O": {"Sn": {"number": 2.003, "median_distance_angstrom": 2.056}, "Zn": {"number": 1.414, "median_distance_angstrom": 2.017}}, "Sn": {"O": {"number": 5.722, "median_distance_angstrom": 2.056}}, "Zn": {"O": {"number": 4.713, "median_distance_angstrom": 2.017}}}, "notes_on_the_results": {"remarks": ["1 of the 6 melts showed Bragg peaks at first, and ended amorphous only when cooled again, faster.", "HSE06's highest filled and lowest empty levels at Γ, which may be a defect's, lie 2.10, 2.22, 2.09, 1.99 eV apart in the cells. It puts the six levels on each side of the gap 1.19 eV further apart, on average, than r²SCAN does.", "No Tauc gap is given, since the fitted line ends below the cells' lowest transitions.", "The cells' own indices are 2.146, 2.144, 2.162, 2.095, and those cells' mean density is 6.276 g/cm³."]}, "run_times": ["melt and quench on the learned potential PET-MAD-S 1.6, 2 runs (99 atoms): 8,709 to 11,891 s each on 4 vCPUs (AMD EPYC).", "r²SCAN response to a field in our DFT code, 4 runs (99 atoms): 26 to 34 s each on one H100."]}